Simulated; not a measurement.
{"formula": "Rb3NpO4(OH)2·H2O", "space_group": "P2_1/c", "property": "magnetic ground state among collinear orders", "method": {"name": "r²SCAN", "program": "dft", "known_error": "On compounds of Ce, Yb and the actinides in our tests, it told rightly whether a magnet has a net moment or is an antiferromagnet in 29 of 41, and gave moments to 30 of 43 that have no magnetic order."}, "notes": ["The values leave out spin–orbit coupling.", "Where empty 5f levels set the gap, that in r²SCAN can be far narrower than a hybrid functional's, and we haven't tested it against measurement.", "With spin–orbit coupling a gap in r²SCAN is usually too narrow, so it needn't be nearer the real one than the gap without."], "caution": "Some of these results are doubtful; see the notes after them.", "structure": {"cell": {"a": 6.446, "b": 11.266, "c": 13.562, "beta": 116.89}, "sites": [["Rb", "4e", 0.0098, 0.2196, 0.2432], ["Rb", "4e", 0.2602, 0.6222, 0.0534], ["Rb", "4e", 0.4607, 0.54, 0.6324], ["Np", "4e", 0.3719, 0.2058, 0.592], ["O", "4e", 0.0482, 0.1652, 0.0098], ["O", "4e", 0.0591, 0.0197, 0.8615], ["O", "4e", 0.1991, 0.1096, 0.6418], ["O", "4e", 0.2593, 0.1162, 0.4588], ["O", "4e", 0.3131, 0.5739, 0.8244], ["O", "4e", 0.4578, 0.6967, 0.4581], ["O", "4e", 0.4904, 0.2089, 0.227], ["H", "4e", 0.0132, 0.1111, 0.0559], ["H", "4e", 0.0816, 0.5409, 0.7084], ["H", "4e", 0.0594, 0.0776, 0.9181], ["H", "4e", 0.2967, 0.513, 0.871]], "relaxed_in": "r²SCAN", "starting_structure": "a calculated one from the Materials Project"}, "values": {"magnetic_order": "none", "kind_of_order_is_decided_in_this_method": true, "net_moment_μB_per_formula_unit": 0.0}, "ground_state": {"method": "r²SCAN", "program": "dft", "energy_above_hull_meV_per_atom": 0}, "notes_on_the_results": {"notes": ["No moments survive from a start with parallel spins.", "The ground state's band edges weren't searched for again with spin–orbit coupling, so its gap with that may be too wide."]}}